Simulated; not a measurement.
{"formula": "Co2TiGa", "space_group": "Fm-3m", "property": "relaxed structure and ground state", "method": {"name": "MS2", "program": "VASP 6.6.1", "in_general": "The crystal is relaxed with density functional theory in VASP, a plane-wave PAW code, using MS2, a meta-GGA functional, with spin. DFT starts from a learned potential's guess (PET-MAD or PET-OMat) where that lies near the starting structure, and from the starting structure too where the guess goes far. A few collinear magnetic orders are tried wherever a moment survives, and the relaxation keeps the starting symmetry unless such an order lowers it. All this is at 0 K, for perfectly ordered crystals, without zero-point energy, spin–orbit coupling, a Hubbard U or long-range dispersion forces. VASP gives the energies, forces and stresses, and our own optimiser moves the atoms and the cell, with the stress corrected for the finite cutoff. In our tests, runs on one structure settled in states up to 0.17 eV per atom apart, and volumes were up to 8% too small.", "caveats": ["In our tests on magnetic metals, MS2's runs in VASP on one structure settled in states up to 0.17 eV per atom apart."]}, "values": {"volume_Å3_per_atom": 12.29, "density_g_per_cm3": 7.95, "formation_energy_eV_per_atom": -0.585, "band_gap_eV": 0.0, "magnetic_order": "antiferromagnetic", "net_spin_moment_μB_per_formula_unit": 0.0, "largest_atomic_spin_moment_μB": 1.11}, "structure": {"cell": {"a": 5.815}, "sites": [["Co", "8c", 0.25, 0.25, 0.25], ["Ti", "4a", 0, 0, 0], ["Ga", "4b", 0.5, 0.5, 0.5]], "relaxed_in": "MS2", "starting_structure": "a measured one from the Crystallography Open Database", "before_relaxation": {"space_group": "Fm-3m", "cell": {"a": 5.848}, "sites": [["Co", "8c", 0.25, 0.25, 0.25], ["Ti", "4a", 0, 0, 0], ["Ga", "4b", 0.5, 0.5, 0.5]]}}, "measured": ["Measured at an unlisted temperature: a = 5.848 Å (Ooiwa, Journal of the Physical Society of Japan 54, 1581, 1985; COD 1525031). The relaxed volume is 1.7% smaller."], "notes_on_the_results": {"notes": ["Relaxed Co₂TiGa: space group Fm-3m, 4 atoms in the primitive cell, 12.29 Å³ per atom, 7.95 g/cm³", "Neighbours: Co has 4 Ga at 2.52 Å, 4 Ti at 2.52 Å and 6 Co at 2.91 Å. Ti has 8 Co at 2.52 Å and 6 Ga at 2.91 Å. Ga has 8 Co at 2.52 Å and 6 Ti at 2.91 Å.", "Formation energy: −0.585 eV per atom, from ferromagnetic fcc Co (space group Fm-3m, not its usual form), hcp Ti (space group P6_3/mmc) and α-Ga (space group Cmce).", "Magnetism: antiferromagnetic, with no net moment. Spins are opposed in 1/3 of the Co–Co pairs at 2.91 Å and in 2/3 at 4.11 Å. The spins form alternating (100) layers, 2.9 Å apart. The moments within atomic spheres, whose radii are about 0.4 of each atom's shortest bond and so grow with it, are Co ±1.11 μB.", "This is the lowest state found from seven collinear starts. On the structure relaxed from parallel spins, rougher runs with fewer k-points give the states these energies in meV per Co, by the share of Co–Co pairs that are opposed: this order (1/3 at 2.89 Å), −40; parallel (0.8 μB on Co), 0; half at 2.89 Å, +16.6; 2/3 at 2.89 Å, +63; all at 2.89 Å, +137. With each relaxed and with the full k-points, this state lies 59 meV per Co below parallel spins. The list leaves out further states, from +48 up.", "This order strains the crystal by up to 2.8%, which is averaged out in the structure above.", "Band gap (MS2): none, so it is a metal. The density of states at the Fermi level, averaged over about 0.1 eV, is 0.23 per eV per atom."]}, "run_times": {"this_calculation": ["VASP, MS2 single point, 9 runs (light settings): from 82 s (4 atoms, 5×5×5 k-mesh, spin-polarised) to 17 min (8 atoms, 256 k-points, spin-polarised) on 4 vCPUs (AMD EPYC), summing to 76 min.", "VASP, MS2 single point (8 atoms, 490 k-points, spin-polarised): 12 min on 16 vCPUs (AMD EPYC).", "The learned potential PET-OMat, finite-difference Hessian to precondition DFT's relaxation, 5 runs: from 7 s (8 atoms) to 10 s (4 atoms) on 4 vCPUs (AMD EPYC), summing to 43 s.", "VASP, MS2 relaxation, 5 runs (spin-polarised): from 4.5 min (4 atoms, 432 k-points, 3 steps) to 29 min (8 atoms, 192 k-points, 5 steps) on 16 vCPUs (AMD EPYC), summing to 84 min.", "VASP, MS2 single point with band energies (8 atoms, 490 k-points, bands at 138 k-points, spin-polarised): 18 min on 16 vCPUs (AMD EPYC).", "Together these used 36 vCPU-hours."]}}